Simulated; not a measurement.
{"material": "amorphous SiO₂/largely crystalline HfO₂ with an oxide layer of 50% Ho and 50% Tl", "family": "dipole layers between amorphous silica and largely crystalline hafnia", "design": {"dopant": "Ho", "codopant": "Tl", "share": 50}, "added_cations_1e14_per_cm2": {"Ho": 3.63, "Tl": 3.63}, "method": "Learned potentials made this structure. NEP89 quenched the two films, and PET-MAD relaxed them, and then, with every mass set to 25 u, melted the middle of the stack at 5000 K, held it at 3200 K for 4.5 ps, cooled it to 1400 K in 9 ps and then to 100 K, and relaxed it. r²SCAN in our DFT code at 500 eV (PAW, Γ point, dipole correction) then relaxed it for up to 12 steps, towards 0.12 eV/Å. Atoms tagged 0 stayed where the potentials put them, and those tagged 2 moved as one body. The undoped stacks' and crystalline oxides' values were calculated beforehand in our DFT code, with the same PAW files. A threshold shift is the vacuum step of a blank, which is the same stack with a layer of HfO₂, less this stack's. The learned potential is poor for open 4f shells, so it melted Y in place of Ho, and only the DFT relaxation tells the two apart. There Ho is trivalent, with its 4f electrons held in the core, so their levels are left out of the gap.", "check_against_measurements": "This method missed its check: for six elements, differences between mean shifts were 0.32 V off, where 0.25 was allowed and predicting no change gives 0.44. That supports a large change's direction, and not its size. The other quantities are unchecked. No measured shift was compared for Ho. No measured shift was compared for Tl.", "limits": "There is no silicon channel, gate metal or fixed charge, and the layer was put at the interface by hand. The potentials have no explicit long-range electrostatics. PET-MAD's energies favour large dipoles more than r²SCAN's do, so it probably exaggerates differences between layers. The slab's free faces can set its gap. The melt's height is fixed by an assumed volume for each oxide, which the added thickness mostly repeats.", "note": "This is one small glass. Its step scatters from glass to glass by 0.6 to 1.2 V, depending on the layer, so only the mean of many is a prediction. A state's shares are as our DFT code divides it among the atoms, and another division would give other shares.", "caution": "Some of these results are doubtful; see the notes after them.", "zero_of_the_shifts": "The blank only adds HfO₂ to HfO₂, which should shift nothing, yet its vacuum step lies 0.26 ± 0.05 V from that of the stack with no layer, for an unknown cause. So the zero of these shifts is unsure by about that much, and those from the blank were mostly more negative than the measured ones.", "threshold_shift_of_all_cells_V": {"mean": -0.807, "standard_error": 0.076, "cells": 126, "mean_from_the_stack_with_no_layer": -0.536}, "r2SCAN": {"vacuum_step_hafnia_less_silica_eV": 2.157, "slab_gap_eV": 2.0, "highest_filled_state_shares": {"O": 0.95, "Si": 0.0, "Hf": 0.04, "Ho": 0.0, "Tl": 0.01}, "lowest_empty_state_shares": {"O": 0.46, "Si": 0.09, "Hf": 0.0, "Ho": 0.0, "Tl": 0.46}, "threshold_shift_V": -3.742, "largest_force_left_eV_per_angstrom": 0.11, "dopants": {"Ho": {"effective_coordination_number": 4.99, "oxygen_bond_angstrom": 2.212, "share_of_its_oxygens_on_Si": 0.47, "share_of_its_oxygens_on_Hf": 0.53}, "Tl": {"effective_coordination_number": 3.63, "oxygen_bond_angstrom": 2.653, "share_of_its_oxygens_on_Si": 0.69, "share_of_its_oxygens_on_Hf": 0.25}}, "Si_O_Si_bridges": 44, "oxygens_on_one_Si": 8, "O_O_bonds": 0}, "structure_from_the_learned_potentials": {"cell_angstrom": [10.5, 10.5, 29.0], "elements": "O O Si O O O O Si O O O Si O O O Si O Si Si O O O O O O O Si O Si Si O O O Si O O Si O Si O Si O O O O Si O O Si O Si O O O O Si O O Si O O Si Si O O Si Si O Si Si O O O Hf O Hf O Hf Hf Hf Hf Hf O O O O O Hf O O O O O O O Hf O Hf O Hf O Hf O O Hf O Hf O Hf O O O Hf O O O O Hf O O O O O Hf O Hf Hf O O O Hf O Hf O O O O Hf O Hf O O O O Ho Ho Tl Tl Ho O Tl O O Ho Tl O O O O O", "tags": "0111011001111001111101001101100101010000011001100000110001111011000011011112221212222212111212112221222111221211112221221212112112111111222221211111111111111111", "positions_angstrom": [[8.967, 6.445, 8.18], [0.448, 1.739, 12.72], [1.501, 2.344, 13.825], [4.732, 6.763, 9.82], [9.405, 0.626, 8.066], [7.916, 6.184, 12.51], [9.125, 5.032, 10.305], [9.169, 3.607, 6.311], [5.308, 5.463, 5.352], [4.226, 3.435, 11.721], [6.877, 8.294, 13.915], [6.652, 6.744, 13.468], [3.43, 8.179, 11.766], [7.286, 8.563, 7.944], [1.901, 3.538, 7.593], [0.292, 0.259, 12.101], [5.803, 0.042, 14.898], [2.095, 4.318, 8.987], [8.922, 0.01, 9.527], [2.794, 9.453, 9.628], [4.008, 9.13, 7.433], [3.698, 4.602, 8.99], [6.119, 5.39, 7.785], [0.86, 5.498, 8.853], [4.733, 10.364, 11.24], [6.288, 3.033, 13.234], [3.455, 10.267, 8.428], [6.573, 4.609, 10.936], [3.224, 9.667, 11.212], [6.698, 5.622, 6.233], [3.082, 10.198, 5.271], [9.87, 0.506, 10.723], [2.336, 0.606, 7.604], [6.083, 9.022, 15.302], [7.866, 4.524, 5.886], [1.375, 1.435, 18.024], [9.377, 0.523, 6.439], [7.292, 7.122, 5.877], [1.704, 3.716, 5.99], [3.676, 7.601, 5.137], [1.979, 0.696, 6.009], [10.117, 9.691, 13.079], [5.376, 6.62, 12.438], [3.804, 6.419, 7.317], [4.608, 0.813, 8.951], [2.774, 4.103, 11.75], [7.274, 0.063, 9.797], [8.884, 2.026, 5.987], [8.414, 7.812, 8.854], [9.402, 3.874, 7.896], [4.685, 5.792, 8.508], [0.396, 0.261, 5.862], [1.865, 3.641, 10.434], [1.977, 3.778, 13.11], [2.661, 4.949, 5.427], [9.754, 5.168, 8.801], [0.123, 4.007, 5.629], [0.814, 2.397, 15.265], [5.86, 3.329, 11.734], [3.005, 5.707, 11.597], [7.61, 7.136, 10.126], [7.172, 8.71, 6.31], [7.763, 5.723, 10.955], [6.152, 2.106, 10.702], [8.358, 9.813, 5.941], [4.127, 9.036, 5.816], [3.829, 6.07, 5.734], [2.122, 2.226, 5.433], [4.189, 6.803, 11.392], [5.736, 0.666, 10.181], [5.762, 9.239, 5.644], [9.455, 8.922, 9.332], [9.215, 4.513, 18.248], [7.467, 3.202, 18.68], [0.384, 1.8, 20.219], [3.938, 9.446, 22.328], [0.436, 5.564, 23.808], [2.185, 1.609, 23.432], [4.028, 8.353, 18.541], [7.433, 4.202, 22.338], [5.738, 5.826, 19.763], [2.186, 6.861, 23.436], [9.176, 5.612, 21.857], [7.438, 8.009, 23.863], [9.173, 0.361, 21.845], [0.435, 8.007, 23.859], [3.897, 9.725, 20.21], [0.435, 4.198, 22.334], [7.414, 9.72, 20.182], [0.472, 4.534, 20.195], [7.388, 1.761, 20.119], [5.688, 8.331, 22.047], [6.495, 5.8, 14.738], [2.184, 5.611, 21.853], [7.539, 6.976, 19.902], [0.255, 8.666, 18.251], [7.433, 2.756, 23.861], [7.435, 9.448, 22.328], [9.182, 3.085, 22.045], [9.342, 5.97, 19.619], [9.184, 8.331, 22.044], [0.434, 9.446, 22.33], [7.43, 0.314, 23.803], [9.178, 7.332, 18.002], [7.432, 8.497, 18.449], [0.399, 9.703, 20.105], [9.181, 1.611, 23.431], [5.684, 3.085, 22.047], [2.136, 0.494, 19.704], [5.687, 5.613, 21.855], [3.801, 1.683, 19.551], [3.114, 6.594, 17.763], [0.362, 3.104, 18.688], [4.819, 8.12, 15.75], [3.937, 0.312, 23.801], [2.187, 3.082, 22.042], [0.436, 2.755, 23.854], [9.124, 0.646, 19.788], [5.682, 0.362, 21.843], [3.936, 8.006, 23.859], [7.399, 4.465, 20.233], [2.186, 8.332, 22.044], [5.633, 9.673, 18.31], [5.687, 6.86, 23.441], [2.288, 9.459, 18.193], [4.091, 3.007, 17.861], [5.683, 1.607, 23.431], [4.384, 3.847, 15.999], [4.055, 4.48, 20.147], [0.427, 0.314, 23.801], [5.613, 0.631, 19.691], [5.827, 4.556, 18.11], [2.416, 5.664, 19.567], [9.079, 9.83, 18.273], [0.725, 6.949, 19.39], [9.11, 2.046, 18.25], [7.432, 5.565, 23.819], [9.184, 6.862, 23.44], [3.932, 2.754, 23.861], [3.936, 4.198, 22.335], [2.182, 0.359, 21.848], [2.213, 4.019, 18.266], [3.935, 5.564, 23.81], [3.996, 7.047, 20.076], [4.797, 1.949, 14.8], [9.254, 8.75, 14.963], [0.882, 5.569, 15.89], [1.225, 7.975, 7.78], [4.978, 5.953, 16.394], [2.81, 1.389, 14.031], [0.292, 7.14, 12.355], [7.381, 8.818, 16.314], [1.874, 10.32, 11.777], [1.851, 0.551, 16.163], [8.329, 4.054, 14.542], [3.742, 1.431, 16.683], [5.932, 2.004, 18.107], [9.948, 6.869, 14.488], [0.416, 9.255, 16.293], [5.77, 7.161, 18.137]]}, "structure_after_r2SCAN": {"cell_angstrom": [10.5, 10.5, 29.0], "elements": "O O Si O O O O Si O O O Si O O O Si O Si Si O O O O O O O Si O Si Si O O O Si O O Si O Si O Si O O O O Si O O Si O Si O O O O Si O O Si O O Si Si O O Si Si O Si Si O O O Hf O Hf O Hf Hf Hf Hf Hf O O O O O Hf O O O O O O O Hf O Hf O Hf O Hf O O Hf O Hf O Hf O O O Hf O O O O Hf O O O O O Hf O Hf Hf O O O Hf O Hf O O O O Hf O Hf O O O O Ho Ho Tl Tl Ho O Tl O O Ho Tl O O O O O", "tags": "0111011001111001111101001101100101010000011001100000110001111011000011011112221212222212111212112221222111221211112221221212112112111111222221211111111111111111", "positions_angstrom": [[8.967, 6.445, 8.18], [0.578, 1.756, 12.746], [1.687, 2.412, 13.778], [4.738, 6.799, 9.786], [9.405, 0.626, 8.066], [8.017, 6.264, 12.408], [9.139, 5.023, 10.288], [9.169, 3.607, 6.311], [5.308, 5.463, 5.352], [4.27, 3.473, 11.568], [6.911, 8.47, 13.649], [6.794, 6.888, 13.356], [3.528, 8.213, 11.786], [7.286, 8.563, 7.944], [1.901, 3.538, 7.593], [0.376, 0.288, 12.122], [6.058, 0.285, 14.651], [2.099, 4.327, 8.98], [8.954, 0.03, 9.554], [2.845, 9.462, 9.654], [4.008, 9.13, 7.433], [3.701, 4.601, 8.963], [6.119, 5.39, 7.785], [0.86, 5.498, 8.853], [4.793, 10.407, 11.237], [6.383, 3.188, 13.08], [3.455, 10.267, 8.428], [6.565, 4.683, 10.778], [3.3, 9.698, 11.242], [6.698, 5.622, 6.233], [3.082, 10.198, 5.271], [9.943, 0.515, 10.724], [2.336, 0.606, 7.604], [6.36, 9.28, 15.078], [7.866, 4.524, 5.886], [1.863, 1.73, 17.816], [9.377, 0.523, 6.439], [7.292, 7.122, 5.877], [1.704, 3.716, 5.99], [3.676, 7.601, 5.137], [1.979, 0.696, 6.009], [10.218, 9.686, 13.06], [5.459, 6.601, 12.406], [3.804, 6.419, 7.317], [4.608, 0.813, 8.951], [2.833, 4.147, 11.682], [7.308, 0.079, 9.795], [8.884, 2.026, 5.987], [8.414, 7.812, 8.854], [9.402, 3.874, 7.896], [4.685, 5.792, 8.508], [0.396, 0.261, 5.862], [1.879, 3.646, 10.412], [2.052, 3.857, 13.043], [2.661, 4.949, 5.427], [9.754, 5.168, 8.801], [0.123, 4.007, 5.629], [1.115, 2.527, 15.252], [5.909, 3.399, 11.611], [3.056, 5.751, 11.531], [7.586, 7.144, 10.08], [7.172, 8.71, 6.31], [7.782, 5.741, 10.906], [6.197, 2.166, 10.579], [8.358, 9.813, 5.941], [4.127, 9.036, 5.816], [3.829, 6.07, 5.734], [2.122, 2.226, 5.433], [4.259, 6.83, 11.384], [5.77, 0.699, 10.162], [5.762, 9.239, 5.644], [9.445, 8.932, 9.331], [9.701, 4.818, 17.939], [7.95, 3.488, 18.413], [0.86, 2.114, 19.976], [4.442, 9.774, 22.049], [0.941, 5.893, 23.528], [2.689, 1.937, 23.152], [4.526, 8.687, 18.235], [7.938, 4.53, 22.059], [6.229, 6.147, 19.508], [2.691, 7.19, 23.157], [9.68, 5.94, 21.577], [7.942, 8.338, 23.583], [9.678, 0.689, 21.565], [0.94, 8.335, 23.579], [4.403, 10.039, 19.912], [0.94, 4.527, 22.054], [7.917, 10.047, 19.886], [0.945, 4.85, 19.914], [7.883, 2.08, 19.846], [6.193, 8.659, 21.768], [6.811, 6.051, 14.687], [2.689, 5.939, 21.573], [8.05, 7.314, 19.615], [0.762, 8.93, 18.034], [7.938, 3.085, 23.581], [7.94, 9.776, 22.049], [9.687, 3.413, 21.765], [9.803, 6.252, 19.337], [9.689, 8.66, 21.765], [0.939, 9.775, 22.05], [7.934, 0.643, 23.523], [9.65, 7.639, 17.626], [7.912, 8.812, 18.182], [0.89, 10.017, 19.83], [9.686, 1.939, 23.151], [6.188, 3.413, 21.767], [2.635, 0.805, 19.471], [6.191, 5.942, 21.575], [4.284, 2.01, 19.338], [3.525, 6.899, 17.508], [0.825, 3.384, 18.442], [5.108, 8.454, 15.718], [4.442, 0.64, 23.522], [2.692, 3.41, 21.762], [0.94, 3.083, 23.574], [9.618, 0.937, 19.51], [6.187, 0.69, 21.563], [4.44, 8.334, 23.579], [7.925, 4.806, 19.929], [2.69, 8.66, 21.765], [6.135, 9.996, 18.034], [6.192, 7.189, 23.161], [2.77, 9.777, 17.926], [4.546, 3.329, 17.696], [6.188, 1.936, 23.152], [4.643, 4.18, 15.812], [4.531, 4.782, 19.825], [0.932, 0.642, 23.522], [6.109, 0.943, 19.428], [6.28, 4.861, 17.85], [2.877, 5.983, 19.335], [9.587, 10.114, 17.958], [1.166, 7.251, 19.15], [9.591, 2.336, 17.988], [7.937, 5.893, 23.539], [9.689, 7.19, 23.161], [4.437, 3.082, 23.581], [4.44, 4.526, 22.056], [2.687, 0.687, 21.569], [2.631, 4.363, 17.968], [4.44, 5.892, 23.531], [4.47, 7.358, 19.772], [5.094, 2.191, 14.648], [9.698, 8.783, 15.058], [2.013, 5.653, 15.684], [1.248, 8.01, 8.115], [5.376, 6.219, 16.27], [3.068, 1.545, 13.906], [0.28, 7.171, 12.276], [7.724, 9.075, 16.009], [1.954, 10.353, 11.783], [2.337, 0.726, 16.049], [9.08, 4.762, 15.028], [4.178, 1.715, 16.538], [6.395, 2.323, 17.85], [10.194, 6.858, 14.416], [0.979, 9.389, 16.046], [6.255, 7.462, 17.9]]}, "notes_on_the_results": {"known_limit": "Where our DFT code holds a lanthanide's 4f shell in the core, it uses pslibrary's PAW files with an added f projector. That projector was set by agreement with VASP, so a repeat in VASP isn't wholly independent. "}, "run_times": ["melt and quench of 2 cells with the learned potential PET-MAD, 64 runs (160 atoms): 2,707 to 10,926 s each on 4 vCPUs (AMD EPYC, Intel Xeon).", "r²SCAN relaxation in our DFT code, 126 runs (160 atoms): 123 to 1,698 s each on 16 vCPUs (AMD EPYC, Intel Xeon).", "HSE06 single point in our DFT code, 4 runs (160 atoms): 469 to 783 s each on 16 vCPUs (AMD EPYC, Intel Xeon)."]}